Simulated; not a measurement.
{"formula": "Cs2NaBiCl6", "space_group": "Fm-3m", "property": "relaxed structure and ground state", "method": {"name": "LDA", "program": "dft", "in_general": "The crystal is relaxed with density functional theory in a plane-wave PAW code, using LDA, the local density approximation, with spin. DFT starts from a learned potential's guess (PET-MAD or PET-OMat) where that lies near the starting structure, and from the starting structure too where the guess goes far. A few collinear magnetic orders are tried wherever a moment survives, and the relaxation keeps the starting symmetry unless such an order lowers it. All this is at 0 K, for perfectly ordered crystals, without zero-point energy, spin–orbit coupling, a Hubbard U or long-range dispersion forces.", "caveats": ["Spin–orbit coupling, which is left out, may narrow this gap. In our tests on 266 insulators with bismuth, pooled over methods from PBE and r²SCAN to hybrids and G₀W₀, it took 0.45 eV off the gap in the median, and up to 1.7.", "Its PAW files were made for PBE, and in tests two programs' LDA formation energies typically differed by 0.01 eV per atom, and by 0.02 in oxides."]}, "structure": {"cell": {"a": 10.554}, "sites": [["Cs", "8c", 0.25, 0.25, 0.25], ["Na", "4a", 0, 0, 0], ["Bi", "4b", 0.5, 0.5, 0.5], ["Cl", "24e", 0.2484, 0, 0]], "relaxed_in": "LDA", "starting_structure": "a measured one from the Crystallography Open Database", "before_relaxation": {"space_group": "Fm-3m", "cell": {"a": 10.843}, "sites": [["Cs", "8c", 0.25, 0.25, 0.25], ["Na", "4a", 0, 0, 0], ["Bi", "4b", 0.5, 0.5, 0.5], ["Cl", "24e", 0.2523, 0, 0]]}}, "values": {"volume_Å3_per_atom": 29.39, "density_g_per_cm3": 4.01, "formation_energy_eV_per_atom": -1.795, "band_gap_eV": 3.58, "least_direct_gap_eV": 3.79, "magnetic_order": "none"}, "measured": ["Measured at 298 K: a = 10.843 Å (Majher et al., Chemistry of Materials, 2019; COD 4002957). The relaxed volume is 7.8% smaller. In the measured cell, the relaxed fractional coordinates put every atom within 0.05 Å of its measured place."], "notes_on_the_results": {"notes": ["Relaxed Cs₂NaBiCl₆: space group Fm-3m, 10 atoms in the primitive cell, 29.39 Å³ per atom, 4.01 g/cm³", "Neighbours: Cs has 12 Cl at 3.73 Å [CsCl₁₂ cuboctahedron]. Na has 6 Cl at 2.62 Å [NaCl₆ octahedron]. Bi has 6 Cl at 2.66 Å [BiCl₆ octahedron]. Cl has 1 Na at 2.62 Å, 1 Bi at 2.66 Å and 4 Cs at 3.73 Å.", "Formation energy: −1.795 eV per atom, from bcc Cs (space group Im-3m), bcc Na (space group Im-3m), rhombohedral Bi (space group R-3m) and Cl₂ molecules.", "Magnetism: no moments survive from a start with parallel spins.", "Band gap (LDA): 3.58 eV, indirect, from W to L. The least direct gap is 3.79 eV, at L. Spin–orbit coupling, which is left out, may narrow this gap. In our tests on 266 insulators with bismuth, pooled over methods from PBE and r²SCAN to hybrids and G₀W₀, it took 0.45 eV off the gap in the median, and up to 1.7."]}, "run_times": {"this_calculation": ["LDA single point, 2 runs (10 atoms): 4 s (3×3×3 k-mesh, spin-polarised) and 6 s (5×5×5 k-mesh) on 4 vCPUs (AMD EPYC).", "LDA relaxation (10 atoms, 3×3×3 k-mesh, 5 steps): 11 s on 4 vCPUs (AMD EPYC).", "LDA single point with band energies, 2 runs (10 atoms, 3×3×3 k-mesh): 4 s (bands at 13 k-points) and 6 s (bands at 22 k-points) on 4 vCPUs (AMD EPYC).", "Together these used 2.1 vCPU-minutes."]}}